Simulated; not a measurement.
{"formula": "C16H20N2O2", "space_group": "P1", "property": "Bader charges", "method": {"name": "r²SCAN+rVV10, with Bader's analysis of the density", "program": "our DFT code", "known_error": "In our tests on over 100 crystals, our DFT code's and VASP's mean charges of an element differed by 0.01 e in the median, and by about 0.3 e at most, in perchlorates, where our DFT code's match a calculation with all the electrons."}, "notes": ["Sites are numbered by element in the order of the structure's list, and are given only where an element's atoms differ by 0.05 e or more.", "A Bader charge is not an oxidation state: in a salt it's usually smaller, and in an alloy it also counts how the atoms share the space.", "Our own script averages the atoms' charges, and gives any maximum of the density on a bond between two like atoms of a non-metal or metalloid to those atoms.", "The remaining notes are on the crystal's structure and ground state.", "In a crystal of molecules, the gap in r²SCAN+rVV10 was typically 35 to 45% narrower than by G₀W₀ in our tests."], "structure": {"cell": {"a": 7.316, "b": 7.354, "c": 13.308, "alpha": 89.7, "beta": 100.35, "gamma": 109.8}, "sites": [["C", "1a", 0, 0, 0], ["C", "1a", 0.0046, 0.449, 0.68], ["C", "1a", 0.0219, 0.2309, 0.541], ["C", "1a", 0.0276, 0.6121, 0.6065], ["C", "1a", 0.0311, 0.0288, 0.8901], ["C", "1a", 0.0598, 0.8339, 0.2683], ["C", "1a", 0.1022, 0.3077, 0.6519], ["C", "1a", 0.159, 0.9159, 0.8636], ["C", "1a", 0.1839, 0.427, 0.413], ["C", "1a", 0.2097, 0.5976, 0.3463], ["C", "1a", 0.253, 0.2177, 0.1323], ["C", "1a", 0.3181, 0.9501, 0.0498], ["C", "1a", 0.3548, 0.9718, 0.9396], ["C", "1a", 0.4228, 0.7431, 0.3768], ["C", "1a", 0.4324, 0.9972, 0.5055], ["C", "1a", 0.4562, 0.276, 0.1994], ["C", "1a", 0.4703, 0.8293, 0.4842], ["C", "1a", 0.4742, 0.0763, 0.6053], ["C", "1a", 0.4832, 0.5137, 0.9823], ["C", "1a", 0.5071, 0.51, 0.8813], ["C", "1a", 0.5101, 0.9941, 0.1262], ["C", "1a", 0.5514, 0.742, 0.5655], ["C", "1a", 0.5562, 0.9893, 0.6856], ["C", "1a", 0.5869, 0.4744, 0.1693], ["C", "1a", 0.5949, 0.8218, 0.665], ["C", "1a", 0.6159, 0.4726, 0.0606], ["C", "1a", 0.6635, 0.4631, 0.8566], ["C", "1a", 0.7338, 0.1677, 0.2771], ["C", "1a", 0.7726, 0.4263, 0.0352], ["C", "1a", 0.7959, 0.4209, 0.9338], ["C", "1a", 0.9529, 0.5278, 0.4955], ["C", "1a", 0.9618, 0.6846, 0.4203], ["H", "1a", 0.0662, 0.5098, 0.7586], ["H", "1a", 0.0762, 0.1864, 0.7016], ["H", "1a", 0.1044, 0.1835, 0.8816], ["H", "1a", 0.0938, 0.1364, 0.5162], ["H", "1a", 0.0778, 0.7607, 0.8661], ["H", "1a", 0.1121, 0.7939, 0.2031], ["H", "1a", 0.1537, 0.9802, 0.2988], ["H", "1a", 0.1832, 0.7036, 0.6151], ["H", "1a", 0.1872, 0.9405, 0.7858], ["H", "1a", 0.1939, 0.5365, 0.2689], ["H", "1a", 0.2626, 0.3815, 0.6619], ["H", "1a", 0.2357, 0.796, 0.0574], ["H", "1a", 0.362, 0.5508, 1.0018], ["H", "1a", 0.3709, 0.0697, 0.4444], ["H", "1a", 0.4043, 0.545, 0.8216], ["H", "1a", 0.441, 0.8814, 0.9267], ["H", "1a", 0.4441, 0.1224, 0.932], ["H", "1a", 0.4317, 0.2966, 0.2768], ["H", "1a", 0.4405, 0.857, 0.3226], ["H", "1a", 0.4434, 0.2072, 0.6195], ["H", "1a", 0.5244, 0.668, 0.367], ["H", "1a", 0.5176, 0.5803, 0.1815], ["H", "1a", 0.5828, 0.6123, 0.5494], ["H", "1a", 0.5903, 0.0519, 0.7633], ["H", "1a", 0.6602, 0.7536, 0.727], ["H", "1a", 0.682, 0.4595, 0.7776], ["H", "1a", 0.7291, 0.5162, 0.2219], ["H", "1a", 0.7252, 0.2526, 0.3417], ["H", "1a", 0.747, 0.0312, 0.3031], ["H", "1a", 0.794, 0.4433, 0.4872], ["H", "1a", 0.8655, 0.2456, 0.2458], ["H", "1a", 0.8788, 0.3944, 0.0941], ["H", "1a", 0.847, 0.3684, 0.6765], ["H", "1a", 0.8629, 0.149, 0.5299], ["H", "1a", 0.9184, 0.3839, 0.9157], ["H", "1a", 0.8876, 0.9832, 0.8384], ["H", "1a", 0.9165, 0.0844, 0.0234], ["H", "1a", 0.9205, 0.8472, 0.01], ["H", "1a", 0.9098, 0.8345, 0.2433], ["H", "1a", 0.9443, 0.7043, 0.6211], ["O", "1a", 0.1513, 0.3197, 0.1382], ["O", "1a", 0.2856, 0.3249, 0.4074], ["O", "1a", 0.6152, 0.8963, 0.1206], ["O", "1a", 0.8678, 0.7929, 0.4272], ["N", "1a", 0.0509, 0.3933, 0.4746], ["N", "1a", 0.0626, 0.6909, 0.3442], ["N", "1a", 0.1924, 0.0582, 0.069], ["N", "1a", 0.5529, 0.1322, 0.2013]], "relaxed_in": "r²SCAN+rVV10", "starting_structure": "a measured one from the Crystallography Open Database"}, "values": {"mean_charges_e": {"C": 0.26, "H": 0.04, "O": -1.24, "N": -1.29}, "charges_of_unlike_sites_e": {"C1": 0.33, "C2": 0.02, "C3": 0.33, "C4": 0.01, "C5": 0.02, "C6": 0.32, "C7": 0.02, "C8": 0.02, "C9": 1.53, "C10": 0.35, "C11": 1.53, "C12": 0.36, "C13": 0.01, "C14": 0.02, "C15": -0.06, "C16": 0.35, "C17": -0.02, "C18": -0.06, "C19": -0.03, "C20": -0.05, "C21": 1.53, "C22": -0.04, "C23": -0.06, "C24": 0.02, "C25": -0.06, "C26": -0.02, "C27": -0.06, "C28": 0.32, "C29": -0.06, "C30": -0.06, "C31": 0.36, "C32": 1.53, "H1": -0.01, "H2": 0.01, "H3": 0.0, "H4": 0.09, "H5": -0.01, "H6": 0.03, "H7": 0.05, "H8": 0.03, "H9": 0.01, "H10": 0.1, "H11": -0.01, "H12": 0.04, "H13": 0.05, "H14": 0.09, "H15": 0.04, "H16": 0.03, "H17": 0.03, "H18": 0.11, "H19": 0.02, "H20": 0.04, "H21": 0.07, "H22": 0.07, "H23": 0.05, "H24": 0.04, "H25": 0.04, "H26": 0.03, "H27": 0.03, "H28": 0.03, "H29": 0.09, "H30": 0.04, "H31": 0.05, "H32": 0.09, "H33": 0.0, "H34": 0.04, "H35": 0.04, "H36": 0.01, "H37": 0.09, "H38": 0.04, "H39": 0.09, "H40": 0.03}, "mean_basin_volumes_Å3": {"C": 8.8, "H": 6.6, "O": 17.9, "N": 10.5}}, "ground_state": {"method": "r²SCAN+rVV10", "program": "our DFT code", "energy_above_hull_meV_per_atom": 133, "magnetic_order": "none"}, "run_times": {"this_property": ["Our DFT code, r²SCAN+rVV10 single point with Bader charges (80 atoms, 75 k-points): 55 s on 16 vCPUs (AMD EPYC)."]}}